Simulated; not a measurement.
{"series": "Core levels of the products of the adsorption of the monoaminosilanes on bare Ir(111)", "what_changes": "the amino group", "about": "These values are gathered from the members' own records, and the series may have further members that aren't given here. A pair of members is compared in the methods that have both. The methods disagree on it if two put it in opposite orders, each by more than any stated margin, and it's otherwise too close to tell if one is within that margin. Signs are counted likewise. A percentage is null where the mean size is within the margin. Agreement between methods doesn't show that they're right.", "quantities": [{"quantity": "Si 2p3/2 binding energy from the Fermi level, in eV", "methods_and_checks": ["Plane-wave PAW DFT in VASP 6.6.1, as the difference of total energies with and without a core hole, corrected on a surface for the hole's periodic images. Each functional takes the same structure, which r²SCAN+rVV10 in our DFT code relaxed, mostly from a learned potential's proposal. Each element's binding energies are tied to one measured line, so the functionals' agreement on their size shows little, and it's their changes between members that test them. The runs have a frozen core, and on our test molecules r²SCAN's 2p shifts of Al, Si, P and S were on average 6 to 7% larger than all-electron PySCF's, by up to 0.6 eV, and some metals' were off by as large a share or more. A small shift whose initial- and final-state parts nearly cancel can be off by a larger one. A member with unlike atoms of an element gives the sort that its note names. Unless the quantity names an element, that atom can be of another element from one member to the next, as the one that binds comes first. Outside metals each face has its own zero, its vacuum level, so a change of binding energy between faces includes that of their potentials, and spectra wouldn't show it as it stands. Members can differ in their site and coverage, and their own records have the known errors."], "members": [{"member": "SiH3(NMe2)", "note": "2p3/2 of Si in C2H6NSi, bonded to N, and to 3 Ir of the surface; its sort is unchecked against measurements", "r²SCAN": 100.03, "RPBE": 100.05, "PBEsol": 100.1}, {"member": "SiH3(NEt2)", "note": "2p3/2 of Si in C4H10NSi, bonded to N, and to 3 Ir of the surface; its sort is unchecked against measurements", "r²SCAN": 99.74, "RPBE": 99.77, "PBEsol": 99.84}, {"member": "SiH3(NiPr2)", "note": "2p3/2 of Si in C6H14NSi, bonded to N, and to 3 Ir of the surface; its sort is unchecked against measurements", "r²SCAN": 99.72, "RPBE": 99.75, "PBEsol": 99.84}, {"member": "SiH3(NSi2H6)", "note": "2p3/2 of Si in H3NSi3, bonded to H and N, and to 2 Ir of the surface; its sort is unchecked against measurements", "r²SCAN": 100.19, "RPBE": 100.2, "PBEsol": 100.24}], "agreement": {"margin": 0.1, "all methods": {"on_each_member's_sign": {"agree": 4, "disagree": 0}, "on_each_pair's_order": {"agree": 5, "disagree": 0, "too_close_to_tell": 1}}, "RPBE against r²SCAN": {"on_each_member's_sign": {"agree": 4, "disagree": 0}, "on_each_pair's_order": {"agree": 5, "disagree": 0, "too_close_to_tell": 1}, "mean_difference": 0.0225, "mean_absolute_difference_as_percent_of_the_mean_size": 0.0, "mean_absolute_difference_in_changes_between_members_as_percent_of_their_mean_size": 4.1}, "PBEsol against r²SCAN": {"on_each_member's_sign": {"agree": 4, "disagree": 0}, "on_each_pair's_order": {"agree": 5, "disagree": 0, "too_close_to_tell": 1}, "mean_difference": 0.085, "mean_absolute_difference_as_percent_of_the_mean_size": 0.1, "mean_absolute_difference_in_changes_between_members_as_percent_of_their_mean_size": 14.1}}}, {"quantity": "shift of the named atom's line from the free molecule's, in eV", "methods_and_checks": ["Plane-wave PAW DFT in VASP 6.6.1, as the difference of total energies with and without a core hole, corrected on a surface for the hole's periodic images. Each functional takes the same structure, which r²SCAN+rVV10 in our DFT code relaxed, mostly from a learned potential's proposal. Each element's binding energies are tied to one measured line, so the functionals' agreement on their size shows little, and it's their changes between members that test them. The runs have a frozen core, and on our test molecules r²SCAN's 2p shifts of Al, Si, P and S were on average 6 to 7% larger than all-electron PySCF's, by up to 0.6 eV, and some metals' were off by as large a share or more. A small shift whose initial- and final-state parts nearly cancel can be off by a larger one. A member with unlike atoms of an element gives the sort that its note names. Unless the quantity names an element, that atom can be of another element from one member to the next, as the one that binds comes first. Outside metals each face has its own zero, its vacuum level, so a change of binding energy between faces includes that of their potentials, and spectra wouldn't show it as it stands. Members can differ in their site and coverage, and their own records have the known errors."], "members": [{"member": "SiH3(NMe2)", "note": "2p3/2 of Si in C2H6NSi, bonded to N, and to 3 Ir of the surface; counted from free SiH3(NMe2)'s Si bonded to 3 H and N; its sort is unchecked against measurements", "r²SCAN": -1.11, "RPBE": -1.26, "PBEsol": -0.94}, {"member": "SiH3(NEt2)", "note": "2p3/2 of Si in C4H10NSi, bonded to N, and to 3 Ir of the surface; counted from free SiH3(NEt2)'s Si bonded to 3 H and N; its sort is unchecked against measurements", "r²SCAN": -1.24, "RPBE": -1.36, "PBEsol": -1.03}, {"member": "SiH3(NiPr2)", "note": "2p3/2 of Si in C6H14NSi, bonded to N, and to 3 Ir of the surface; counted from free SiH3(NiPr2)'s Si bonded to 3 H and N; its sort is unchecked against measurements", "r²SCAN": -1.13, "RPBE": -1.25, "PBEsol": -0.9}, {"member": "SiH3(NSi2H6)", "note": "2p3/2 of Si in H3NSi3, bonded to H and N, and to 2 Ir of the surface; counted from free SiH3(NSi2H6)'s Si bonded to 3 H and N; its sort is unchecked against measurements", "r²SCAN": -1.41, "RPBE": -1.54, "PBEsol": -1.23}], "agreement": {"margin": 0.1, "all methods": {"on_each_member's_sign": {"agree": 4, "disagree": 0}, "on_each_pair's_order": {"agree": 4, "disagree": 0, "too_close_to_tell": 2}}, "RPBE against r²SCAN": {"on_each_member's_sign": {"agree": 4, "disagree": 0}, "on_each_pair's_order": {"agree": 4, "disagree": 0, "too_close_to_tell": 2}, "mean_difference": -0.13, "mean_absolute_difference_as_percent_of_the_mean_size": 10.6, "mean_absolute_difference_in_changes_between_members_as_percent_of_their_mean_size": 9.9}, "PBEsol against r²SCAN": {"on_each_member's_sign": {"agree": 4, "disagree": 0}, "on_each_pair's_order": {"agree": 4, "disagree": 0, "too_close_to_tell": 2}, "mean_difference": 0.197, "mean_absolute_difference_as_percent_of_the_mean_size": 16.2, "mean_absolute_difference_in_changes_between_members_as_percent_of_their_mean_size": 20.8}}}, {"quantity": "N 1s binding energy from the Fermi level, in eV", "methods_and_checks": ["Plane-wave PAW DFT in VASP 6.6.1, as the difference of total energies with and without a core hole, corrected on a surface for the hole's periodic images. Each functional takes the same structure, which r²SCAN+rVV10 in our DFT code relaxed, mostly from a learned potential's proposal. Each element's binding energies are tied to one measured line, so the functionals' agreement on their size shows little, and it's their changes between members that test them. The runs have a frozen core, and on our test molecules r²SCAN's 2p shifts of Al, Si, P and S were on average 6 to 7% larger than all-electron PySCF's, by up to 0.6 eV, and some metals' were off by as large a share or more. A small shift whose initial- and final-state parts nearly cancel can be off by a larger one. A member with unlike atoms of an element gives the sort that its note names. Unless the quantity names an element, that atom can be of another element from one member to the next, as the one that binds comes first. Outside metals each face has its own zero, its vacuum level, so a change of binding energy between faces includes that of their potentials, and spectra wouldn't show it as it stands. Members can differ in their site and coverage, and their own records have the known errors."], "members": [{"member": "SiH3(NMe2)", "note": "1s of N in C2H6NSi, bonded to 2 C and Si; its sort is unchecked against measurements", "r²SCAN": 398.59, "RPBE": 398.64, "PBEsol": 398.74}, {"member": "SiH3(NEt2)", "note": "1s of N in C4H10NSi, bonded to 2 C and Si; its sort is unchecked against measurements", "r²SCAN": 398.16, "RPBE": 398.22, "PBEsol": 398.32}, {"member": "SiH3(NiPr2)", "note": "1s of N in C6H14NSi, bonded to 2 C and Si; its sort is unchecked against measurements", "r²SCAN": 397.92, "RPBE": 398.0, "PBEsol": 398.16}, {"member": "SiH3(NSi2H6)", "note": "1s of N in H3NSi3, bonded to 3 Si, and to Ir of the surface; its sort is unchecked against measurements", "r²SCAN": 397.47, "RPBE": 397.5, "PBEsol": 397.68}], "agreement": {"margin": 0.1, "all methods": {"on_each_member's_sign": {"agree": 4, "disagree": 0}, "on_each_pair's_order": {"agree": 6, "disagree": 0}}, "RPBE against r²SCAN": {"on_each_member's_sign": {"agree": 4, "disagree": 0}, "on_each_pair's_order": {"agree": 6, "disagree": 0}, "mean_difference": 0.055, "mean_absolute_difference_as_percent_of_the_mean_size": 0.0, "mean_absolute_difference_in_changes_between_members_as_percent_of_their_mean_size": 4.4}, "PBEsol against r²SCAN": {"on_each_member's_sign": {"agree": 4, "disagree": 0}, "on_each_pair's_order": {"agree": 6, "disagree": 0}, "mean_difference": 0.19, "mean_absolute_difference_as_percent_of_the_mean_size": 0.0, "mean_absolute_difference_in_changes_between_members_as_percent_of_their_mean_size": 8.9}}}, {"quantity": "C 1s binding energy from the Fermi level, in eV", "methods_and_checks": ["Plane-wave PAW DFT in VASP 6.6.1, as the difference of total energies with and without a core hole, corrected on a surface for the hole's periodic images. Each functional takes the same structure, which r²SCAN+rVV10 in our DFT code relaxed, mostly from a learned potential's proposal. Each element's binding energies are tied to one measured line, so the functionals' agreement on their size shows little, and it's their changes between members that test them. The runs have a frozen core, and on our test molecules r²SCAN's 2p shifts of Al, Si, P and S were on average 6 to 7% larger than all-electron PySCF's, by up to 0.6 eV, and some metals' were off by as large a share or more. A small shift whose initial- and final-state parts nearly cancel can be off by a larger one. A member with unlike atoms of an element gives the sort that its note names. Unless the quantity names an element, that atom can be of another element from one member to the next, as the one that binds comes first. Outside metals each face has its own zero, its vacuum level, so a change of binding energy between faces includes that of their potentials, and spectra wouldn't show it as it stands. Members can differ in their site and coverage, and their own records have the known errors."], "members": [{"member": "SiH3(NMe2)", "note": "1s of C in C2H6NSi, bonded to 3 H and N; its own record has a doubt; its sort is unchecked against measurements. With a hole in every cell the work function is under 2 eV, so the species probably draws too many electrons.", "r²SCAN": 285.96, "RPBE": 286.04, "PBEsol": 285.92}, {"member": "SiH3(NEt2)", "note": "1s of C in C4H10NSi, bonded to 2 H, N and C; its own record has a doubt; its sort is unchecked against measurements. With a hole in every cell the work function is under 2 eV, so the species probably draws too many electrons.", "r²SCAN": 285.63, "RPBE": 285.68, "PBEsol": 285.63}, {"member": "SiH3(NiPr2)", "note": "1s of C in C6H14NSi, bonded to H, N and 2 C; its own record has a doubt; its sort is unchecked against measurements. With a hole in every cell the work function is under 2 eV, so the species probably draws too many electrons.", "r²SCAN": 285.84, "RPBE": 285.89, "PBEsol": 285.95}], "agreement": {"margin": 0.1, "all methods": {"on_each_member's_sign": {"agree": 3, "disagree": 0}, "on_each_pair's_order": {"agree": 2, "disagree": 0, "too_close_to_tell": 1}}, "RPBE against r²SCAN": {"on_each_member's_sign": {"agree": 3, "disagree": 0}, "on_each_pair's_order": {"agree": 3, "disagree": 0}, "mean_difference": 0.06, "mean_absolute_difference_as_percent_of_the_mean_size": 0.0, "mean_absolute_difference_in_changes_between_members_as_percent_of_their_mean_size": 9.1}, "PBEsol against r²SCAN": {"on_each_member's_sign": {"agree": 3, "disagree": 0}, "on_each_pair's_order": {"agree": 2, "disagree": 0, "too_close_to_tell": 1}, "mean_difference": 0.0233, "mean_absolute_difference_as_percent_of_the_mean_size": 0.0, "mean_absolute_difference_in_changes_between_members_as_percent_of_their_mean_size": 45.5}}}, {"quantity": "shift from the substrate's own line, of a surface atom that the species has changed, in eV", "methods_and_checks": ["Plane-wave PAW DFT in VASP 6.6.1, as the difference of total energies with and without a core hole, corrected on a surface for the hole's periodic images. Each functional takes the same structure, which r²SCAN+rVV10 in our DFT code relaxed, mostly from a learned potential's proposal. Each element's binding energies are tied to one measured line, so the functionals' agreement on their size shows little, and it's their changes between members that test them. The runs have a frozen core, and on our test molecules r²SCAN's 2p shifts of Al, Si, P and S were on average 6 to 7% larger than all-electron PySCF's, by up to 0.6 eV, and some metals' were off by as large a share or more. A small shift whose initial- and final-state parts nearly cancel can be off by a larger one. A member with unlike atoms of an element gives the sort that its note names. Unless the quantity names an element, that atom can be of another element from one member to the next, as the one that binds comes first. Outside metals each face has its own zero, its vacuum level, so a change of binding energy between faces includes that of their potentials, and spectra wouldn't show it as it stands. Members can differ in their site and coverage, and their own records have the known errors."], "members": [{"member": "SiH3(NMe2)", "note": "4f7/2 of surface Ir bonded to H and 9 Ir, and to Si of the species; its sort is unchecked against measurements", "r²SCAN": -0.02, "RPBE": -0.04, "PBEsol": -0.08}, {"member": "SiH3(NEt2)", "note": "4f7/2 of surface Ir bonded to H and 9 Ir, and to Si of the species; its sort is unchecked against measurements", "r²SCAN": -0.32, "RPBE": -0.32, "PBEsol": -0.33}, {"member": "SiH3(NiPr2)", "note": "4f7/2 of surface Ir bonded to H and 9 Ir, and to Si of the species; its sort is unchecked against measurements", "r²SCAN": -0.31, "RPBE": -0.31, "PBEsol": -0.31}, {"member": "SiH3(NSi2H6)", "note": "4f7/2 of surface Ir bonded to 9 Ir, and to N and Si of the species; its sort is unchecked against measurements", "r²SCAN": 0.0, "RPBE": -0.02, "PBEsol": -0.03}], "agreement": {"margin": 0.1, "all methods": {"on_each_member's_sign": {"agree": 2, "disagree": 0, "too_close_to_tell": 2}, "on_each_pair's_order": {"agree": 4, "disagree": 0, "too_close_to_tell": 2}}, "RPBE against r²SCAN": {"on_each_member's_sign": {"agree": 2, "disagree": 0, "too_close_to_tell": 2}, "on_each_pair's_order": {"agree": 4, "disagree": 0, "too_close_to_tell": 2}, "mean_difference": -0.01, "mean_absolute_difference_as_percent_of_the_mean_size": 6.2, "mean_absolute_difference_in_changes_between_members_as_percent_of_their_mean_size": 6.4}, "PBEsol against r²SCAN": {"on_each_member's_sign": {"agree": 2, "disagree": 0, "too_close_to_tell": 2}, "on_each_pair's_order": {"agree": 4, "disagree": 0, "too_close_to_tell": 2}, "mean_difference": -0.025, "mean_absolute_difference_as_percent_of_the_mean_size": 15.4, "mean_absolute_difference_in_changes_between_members_as_percent_of_their_mean_size": 16.0}}}]}